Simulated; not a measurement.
{"formula": "BAs", "space_group": "F-43m", "property": "an insulator's quasiparticle gap, as photoemission measures it", "method": {"name": "G₀W₀, starting from the crystal as relaxed in r²SCAN", "program": "dft", "settings": {"start": "HSE06"}, "as_run": ["G₀W₀ from HSE06, by the DFT code, on the structure that r²SCAN relaxed in the DFT code, with the screening's full dependence on frequency and without spin–orbit coupling or phonons."], "by_quantity": ["band gap, least direct gap: G₀W₀ from HSE06"], "in_general": "One step of many-body perturbation theory corrects a starting functional's band edges for screened exchange and correlation. Excitons, phonons and spin–orbit coupling, which usually lower absorption edges, are left out. Started from r²SCAN it averaged 0.1 eV above 24 simple solids' measured gaps, and started from HSE06 0.3, scattering by 0.2. From r²SCAN, shallow filled d levels left gaps too narrow, by 1.4 eV in CuCl and 0.5 in ZnO, probably partly because our basis is incomplete. The DFT code calculates the quasiparticle levels. Our own scripts extrapolate them in plane waves and k-points, interpolate the corrections onto the crystal's denser bands, and for heavy atoms may estimate spin–orbit coupling from its effect in r²SCAN."}, "notes": ["G₀W₀ from HSE06, by the DFT code, on the structure that r²SCAN relaxed in the DFT code, with the screening's full dependence on frequency and without spin–orbit coupling or phonons."], "caution": "Some of these results are doubtful; see the notes after them.", "structure": {"cell": {"a": 4.784}, "sites": [["B", "4a", 0, 0, 0], ["As", "4c", 0.25, 0.25, 0.25]], "relaxed_in": "r²SCAN", "starting_structure": "a measured one from the Crystallography Open Database"}, "values": {"band_gap_by_G₀W₀_from_HSE06_in_eV": 2.2, "least_direct_gap_by_G₀W₀_from_HSE06_in_eV": 4.49, "excess_of_the_least_direct_gap_over_the_band_gap_by_G₀W₀_from_HSE06_in_eV": 2.29}, "notes_on_the_results": {"notes": ["Band gap by G₀W₀: 2.20 eV, indirect, from Γ to a point near k = (0.82, 0, 0). The least direct gap is 4.49 eV, at Γ. Here k is in the reciprocal axes of the conventional cell.", "In HSE06, G₀W₀'s two edge states lie 1.83 eV apart. With bare exact exchange in place of HSE06's exchange and correlation they would lie 6.7 eV apart, so screening takes back 4.5 eV. The quasiparticles' weights Z are 0.82 at the top and 0.83 at the bottom.", "Convergence: 512 k-points, with the screening and the empty bands cut off at 100 eV, give an unconverged 1.97 eV. Extrapolating the mesh, from 216 and 512 points, changes that by +0.01 eV. Extrapolating the basis, by runs with harder PAW files and cutoffs of up to 600 eV on a coarser mesh, from r²SCAN, changes it by +0.23 eV. An edge lies between the mesh's points, where the correction is interpolated. The numerical error is about ±0.06 eV, mostly from the basis.", "Spin–orbit coupling narrows r²SCAN's gap by 0.07 eV."], "on_the_method": {"caveats": ["An edge lies between the mesh's points, where the correction is interpolated. The numerical error is about ±0.06 eV, mostly from the basis."], "uncertainty_of_the_calculation": {"band gap": "0.06 eV"}}}, "run_times": {"this_calculation": ["G₀W₀@HSE06 quasiparticle energies with their ground state, 2 runs (2 atoms, 71 bands, 100 eV screening cutoff): 60 s (6×6×6 k-mesh) and 64 s (8×8×8 k-mesh) on 4 vCPUs (Intel Xeon).", "G₀W₀@r²SCAN quasiparticle energies with their ground state, 4 runs (2 atoms, 16 k-points): from 2 s (71 bands, 100 eV screening cutoff) to 47 s (923 bands, 600 eV screening cutoff) on 4 vCPUs (Intel Xeon), summing to 75 s.", "r²SCAN single point with band energies, 2 runs (2 atoms, 7×7×7 k-mesh): 1 s (bands at 34 k-points) and 1 s (bands at 2 k-points) on 4 vCPUs (Intel Xeon).", "r²SCAN+SOC single point with band energies (2 atoms, 7×7×7 k-mesh, with a search for the band edges over many further k-points): 5 s on 4 vCPUs (Intel Xeon).", "Together these used 14 vCPU-minutes."]}}